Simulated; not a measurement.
{"formula": "U(BH4)3", "space_group": "Fm-3c", "property": "refractive index and optical absorption", "method": {"name": "r²SCAN by independent particles, moved to HSE06's gap, without excitons, local fields, phonons or spin–orbit coupling", "program": "dft", "known_error": "We have no test on magnets, and in our tests on 54 other crystals with direct gaps over 1.2 eV, it missed the refractive index measured below the gap by 3% on average."}, "notes": ["In a magnet one shift for all transitions is crude, and those within an ion's own shell, which colour many such crystals, are missing. With uranium, spin–orbit coupling could lower the edge by anything from almost nothing to about 1.2 eV, and no value from this spectrum is corrected for that. If p, d or f levels of uranium form a band edge, spin–orbit coupling mixes them, which can brighten a weak or forbidden transition, though not one that parity forbids. r²SCAN misplaces the f levels of uranium, so the transitions from or to them are unreliable.", "Spin–orbit coupling, which is left out, splits a partly filled f shell, and may change the gap and this spectrum markedly.", "The onsets share the error of HSE06's gap. We have no test on such magnets, and in our tests on four magnetic dioxides of actinides HSE06 missed the measured gap by 0.3 eV on average.", "The remaining notes are on the crystal's structure and ground state.", "A partly filled 5f shell has several states in r²SCAN, and a calculation can end in one that is up to 0.1 eV per atom above the lowest, with another gap and another ranking of the magnetic orders.", "The ground state's moments on uranium are the spins alone, without the orbital moments that spin–orbit coupling brings. The real moments on uranium, and their order, may be quite different, or they may vanish.", "r²SCAN puts the filled 5f levels of uranium too high and the empty ones too low, so the real gap may be much wider than r²SCAN's.", "With spin–orbit coupling a gap in r²SCAN is usually too narrow, so it needn't be nearer the real one than the gap without.", "r²SCAN can choose the wrong magnetic order, or give one to a crystal that really has none."], "caution": "Some of these results are doubtful; see the notes after them.", "structure": {"cell": {"a": 11.362}, "sites": [["U", "8b", 0, 0, 0], ["B", "24c", 0.25, 0, 0], ["H", "96i", 0, 0.0898, 0.1897]], "relaxed_in": "r²SCAN", "starting_structure": "a calculated one from the Alexandria database"}, "values": {"refractive_index_at_long_wavelengths": 1.71, "electronic_permittivity": 2.91, "refractive_index_at_589_nm": 1.85, "abbe_number": null, "onset_of_direct_absorption_at_1_per_μm_eV": 2.41, "onset_above_band_gap_eV": 0.01, "onset_of_direct_absorption_at_10_per_μm_eV": 2.55, "direct_absorption_at_589_nm_per_μm": 0, "efficiency_of_an_ideal_solar_cell_0.5_μm_thick_by_direct_absorption_percent": 14.1}, "ground_state": {"method": "r²SCAN", "program": "dft", "energy_above_hull_meV_per_atom": 0, "magnetic_order": "ferromagnetic"}, "notes_on_the_results": {"notes": ["Every transition is moved up by 1.02 eV, which makes the least direct gap 2.41 eV, as in HSE06. That is also its band gap, to within 0.02 eV.", "The transition across r²SCAN's least direct gap, at Γ, is weak: its Kane energy 2|p|²/m is 0.42 eV, as a mean over polarisations. Several states lie at each end, and the Kane energy is summed over those at one end. No transition at that point up to 3.0 eV higher has a mean Kane energy of 1 eV.", "Up to 9 eV, the mean ε₂, smoothed by 0.1 eV, has peaks of 1.8 at 2.7 eV, 0.72 at 4.0 eV, 0.43 at 5.9 eV and 4.2 at 7.8 eV.", "The index rises by 0.3411 from 656 to 486 nm, for an Abbe number of 2.5, which doesn't count, since the crystal absorbs at or near those wavelengths.", "Sunlight (AM1.5G) offers 7.6 mA/cm² above the band gap of 2.40 eV, of which a film 500 nm thick on a mirror, with no reflection at its front, absorbs 7.3. With only the radiative loss of a perfect absorber with that gap, a film's efficiency would be 14.1%.", "The remaining notes are on the crystal's structure and ground state.", "The crystal's relaxation began in space group R-3c with 32 atoms in the primitive cell, and ended within 0.03 Å of the higher symmetry of space group Fm-3c."]}, "run_times": {"this_property": ["HSE06 single point with band energies, 2 runs (32 atoms, 3×3×3 k-mesh, bands at 3 k-points, spin-polarised): 96 s to 2.8 min each on 16 vCPUs (AMD EPYC).", "PBEsol+U single point, 2 runs (32 atoms, 2×2×2 k-mesh, spin-polarised): 10 to 13 s each on 4 vCPUs (Intel Xeon).", "PBEsol+U search for the lowest filling of the orbitals (32 atoms, 2×2×2 k-mesh, spin-polarised, light settings): 10 s on 4 vCPUs (Intel Xeon).", "r²SCAN single point with independent-particle optics, 2 runs (32 atoms, 128 k-points, spin-polarised): 16 s (1 k-point for the optics, 64 empty bands) and 3.2 min (109 empty bands, k·p interpolation between the k-points) on 16 vCPUs.", "Together these used 2.1 vCPU-hours."]}}